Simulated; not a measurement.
{"formula": "ScRu2Ge", "space_group": "P4/mmm", "property": "Mössbauer parameters", "of": {"nucleus": "99Ru"}, "method": {"name": "r²SCAN", "program": "dft", "known_error": "In our tests its isomer shifts missed 11 measured ones by 0.06 mm/s on average, of a range of 1.9."}, "notes": ["The parameters are for atoms at rest. Velocities are for the γ ray of 89.4 keV. The coupling is eQVzz, for the excited level's tabulated quadrupole moment Q of +231 mb (Stone, IAEA, INDC(NDS)-0833, 2021).", "The isomer shift is against Ru metal, from the density at the nucleus by a straight line that is fitted to the measured shifts of 11 sites. Four of those are complex ions, which we calculated in salts of our own choice. We haven't compared this nucleus's calculated couplings with measured ones.", "Where the asymmetry is near 1, the signs and Vzz's axis say little."], "structure": {"cell": {"a": 4.3, "c": 3.153}, "sites": [["Sc", "1a", 0, 0, 0], ["Ru", "2e", 0, 0.5, 0.5], ["Ge", "1c", 0.5, 0.5, 0]], "relaxed_in": "r²SCAN", "starting_structure": "a calculated one from the Alexandria database"}, "values": {"sites": {"Ru": {"isomer_shift_mm_per_s": -0.48, "quadrupole_coupling_mm_per_s": -0.32, "Vzz_1e21_V_per_m2": -4.17, "asymmetry": 0.93, "Vzz_axis": "at right angles to c"}}}, "ground_state": {"method": "r²SCAN", "program": "dft", "energy_above_hull_meV_per_atom": 62, "magnetic_order": "none"}, "notes_on_the_results": {"notes": ["By Löwdin's projections, Ru's d orbitals hold 7.57 electrons, and dxy + dx²−y² − (dxz + dyz)/2 − dz² is +0.09, with z along the axis of Vzz. These counts move charge from anions to cations, so they compare only between sites with like neighbours, and to about 0.03 electron. A positive imbalance makes Vzz more positive, but uneven p orbitals, which aren't counted, often outweigh it."]}, "run_times": {"this_property": ["r²SCAN single point with electric field gradients (4 atoms, 16,900 k-points): 14 s on 16 vCPUs (AMD EPYC).", "r²SCAN single point with electric field gradients (4 atoms, 6,656 k-points): 23 s on 4 vCPUs (AMD EPYC).", "r²SCAN single point (4 atoms, 3,564 k-points): 19 s on 4 vCPUs (AMD EPYC).", "Together these used 6.5 vCPU-minutes."]}}